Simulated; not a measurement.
{"formula": "LiBi3O4Cl2", "space_group": "Amm2", "property": "electric field gradients and quadrupole couplings", "method": {"name": "r²SCAN", "program": "dft", "known_error": "In our tests on 74 crystals, 83 quadrupole couplings of various elements lay typically 10% from the measured ones, and within 25% four times in five, though small ones can be far off."}, "notes": ["The gradients are for atoms at rest. Vzz is the tensor's principal value of largest size. A coupling is the size of eQVzz/h, for the isotope's tabulated quadrupole moment Q (Stone, IAEA, INDC(NDS)-0833, 2021, and for Bi arXiv:2503.19488). A site's number counts its element's sites in the structure's order. The gradients are calculated with harder PAW data than usual, which can change the gradients at elements other than Bi by about a tenth.", "Spin–orbit coupling is left out, which can move the gradients at and beside Bi. In our tests it moved some heavy elements' by next to nothing, and Bi's in Bi₂Se₃ by over half.", "The remaining notes are on the crystal's structure and ground state.", "With spin–orbit coupling a gap in r²SCAN is usually too narrow, so it needn't be nearer the real one than the gap without."], "caution": "Some of these results are doubtful; see the notes after them.", "values": {"sites": {"Li": {"Vzz_1e21_V_per_m2": 0.3, "asymmetry": 0.02, "isotope": "7Li", "quadrupole_coupling_size_MHz": 0.286, "highest_NQR_line_MHz": 0.143}, "Bi1": {"Vzz_1e21_V_per_m2": -23.2, "asymmetry": 0.36, "Vzz_axis": "along c", "isotope": "209Bi", "quadrupole_coupling_size_MHz": 236, "highest_NQR_line_MHz": 39.0}, "Bi2": {"Vzz_1e21_V_per_m2": -38.5, "asymmetry": 0.02, "Vzz_axis": "along c", "isotope": "209Bi", "quadrupole_coupling_size_MHz": 393, "highest_NQR_line_MHz": 65.4}, "Bi3": {"Vzz_1e21_V_per_m2": -25.8, "asymmetry": 0.34, "Vzz_axis": "along c", "isotope": "209Bi", "quadrupole_coupling_size_MHz": 264, "highest_NQR_line_MHz": 43.5}, "O": {"Vzz_1e21_V_per_m2": -5.85, "asymmetry": 0.07, "isotope": "17O", "quadrupole_coupling_size_MHz": 3.62, "highest_NQR_line_MHz": 1.08}, "Cl1": {"Vzz_1e21_V_per_m2": -1.06, "asymmetry": 0.5, "isotope": "35Cl", "quadrupole_coupling_size_MHz": 2.1, "highest_NQR_line_MHz": 1.09}, "Cl2": {"Vzz_1e21_V_per_m2": -1.16, "asymmetry": 0.93, "isotope": "35Cl", "quadrupole_coupling_size_MHz": 2.29, "highest_NQR_line_MHz": 1.3}}}, "structure": {"cell": {"a": 5.453, "b": 5.458, "c": 12.173}, "sites": [["Li", "2a", 0, 0, 0], ["Bi", "2a", 0, 0, 0.3543], ["Bi", "2b", 0.5, 0, 0.5451], ["Bi", "2b", 0.5, 0, 0.8576], ["O", "8f", 0.2527, 0.2463, 0.45], ["Cl", "2a", 0, 0, 0.7127], ["Cl", "2b", 0.5, 0, 0.2026]], "relaxed_in": "r²SCAN", "starting_structure": "a calculated one from the Materials Project"}, "ground_state": {"method": "r²SCAN", "program": "dft", "energy_above_hull_meV_per_atom": 6, "magnetic_order": "none"}, "notes_on_the_results": {"notes": ["By Löwdin's projections, Bi1's p orbital along the axis of Vzz holds 0.64 electrons, and the two across it 0.54 each on average; Bi2's p orbital along the axis of Vzz holds 0.69 electrons, and the two across it 0.51 each on average; Bi3's p orbital along the axis of Vzz holds 0.66 electrons, and the two across it 0.54 each on average. These counts move charge from anions to cations, so they compare only between sites with like neighbours, and to about 0.03 electron. In our tests an imbalance of under 0.2 electron followed the gradient poorly.", "Where the asymmetry is near 1, Vzz's sign and axis say little.", "The remaining notes are on the crystal's structure and ground state.", "The crystal lies 6 meV per atom above another structure of this formula, one from the Materials Project in space group Cmcm.", "Without spin–orbit coupling, a wide gap in r²SCAN of an oxide of Bi is typically within about 10% of the measured edge of absorption."]}, "run_times": {"this_property": ["r²SCAN single point with electric field gradients (10 atoms, 200 k-points, 800 eV cutoff): 61 s on 4 vCPUs (Intel Xeon).", "r²SCAN single point (10 atoms, 200 k-points): 27 s on 4 vCPUs (Intel Xeon).", "Together these used 5.9 vCPU-minutes."]}}